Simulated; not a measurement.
{"property": "core-level binding energies and their shifts (XPS)", "surface": "α-cristobalite SiO₂(101) with 4.9 single silanols per nm²", "species": "What this step leaves on the surface.", "step": "First ligand exchange, on α-cristobalite SiO₂(101) with 4.9 single silanols per nm²: Ir(EtCp)(cod) binds at O–H and loses EtCp as EtCpH", "equation": "O–H* + Ir(EtCp)(cod) → O–Ir(cod)* + EtCpH", "notation": "A star marks what is bound to the surface. EtCp is ethylcyclopentadienyl and cod is 1,5-cyclooctadiene.", "molecules": ["Ir(EtCp)(cod), (1,5-cyclooctadiene)(ethylcyclopentadienyl)iridium", "EtCpH, 1-ethylcyclopentadiene"], "structure_from": "r²SCAN+rVV10 in our DFT code relaxed it, after a search with a learned potential. In that functional the step's energy is +0.74 eV, where a negative one is downhill. That doesn't show that the step occurs, and the product may have lower forms.", "slab": "The slab was cut from the bulk crystal, with two sheets of tetrahedra. Its lowest layers are held at the bulk's places, and their cut bonds are capped with H. Its top was annealed with the learned potential PET-MAD-S 1.6, and r²SCAN+rVV10 then chose among several forms. Here its cell has 64 O, 32 Si, 27 H, Ir and 8 C in all, on 1.63 nm², which makes 0.61 of the added species per nm².", "definition": "A binding energy is the energy that takes one electron out of that atom's core shell, with the other electrons relaxed and the nuclei held, as in the main line of an X-ray photoelectron spectrum (XPS). It counts from the clean face's vacuum level, with the substrate's own lines held where they are on the clean face, as spectra are aligned in practice. A measured spectrum counts from the sample's Fermi level, and so lies several eV lower, so it's the distances between the lines here, the substrate's included, that compare with one. A shift is this line less the other, so that a positive one is a higher binding energy. Its initial-state part is the change in the depth of the shell's Kohn–Sham level without a hole, and its final-state part is the rest, which is negative where the hole is better screened. Satellites, multiplets and vibrations are left out.", "method": "Plane-wave PAW DFT in VASP 6.6.1, in r²SCAN, HSE06 and PBEsol, all on that one structure, with a cutoff of 450 eV, real-space projectors, Gaussian smearing of 0.05 eV, the Γ point, and the Coulomb kernel cut off across the vacuum. The PAW files are O, Si_GW, H, Ir and C. Each energy is the difference of two self-consistent total energies, with and without the hole (ΔSCF). The hole is spherical and has no spin, and the rest of the core is frozen. The runs have no spin. The electron leaves the slab. Our own classical correction turns the thin slab, with a hole in every cell, into a thick solid with one hole. It treats the hole as a charge in a layered dielectric (after Komsa and Pasquarello, Phys. Rev. Lett. 110, 095505, 2013), whose permittivity is the slab's own answer to a field in r²SCAN. With a hole the bands' fillings are held, with few or no empty bands, so VASP's warnings of too few bands and of their order are expected. The energy is minimised until a step gains under 3 meV, or for at most 16 steps (twice, if those still gain over 30), in PBEsol from the ground state's orbitals, and then in each other functional from the last one's. That aims at the state which grows out of the ground state, though where the hole pulls an empty level down, electrons can drift into it. Charges are Bader's, from critic2, and count the hole's own. They're only a rough guide to a shift, since a hole makes its atom's basin swell, and the border between two atoms of one element moves easily. So a species' gain of Bader electrons overstates what the hole draws from the slab, most of all where its atom is bonded to the surface. A bond here is a distance within about 0.4 Å of the sum of two covalent radii.", "scale": "The calculation gives only differences, so each functional is made to match one measured line of each element, which no shift depends on: Ir 4f7/2 at 60.8 eV from the Fermi level in iridium (as given by the X-Ray Data Booklet), with HSE06 made to match r²SCAN on Ir(acac)3 gas instead; C 1s at 290.84 eV in CH4 gas (as given by Wang and Chong, 2025); O 1s at 539.9 eV in H2O gas (as given by Ozaki et al., 2016); Si 2p3/2 at 107.1 eV in SiH4 gas (our estimate from the 107.3 eV that Ozaki et al., 2016 give for Si 2p, which we take for the doublet's centre). ", "known_errors": "Our lab check was on OH, water and small molecules on oxides, half of them on TiO₂. r²SCAN missed 14 measured shifts between two lines of one element in one sample by 0.30 eV on average, or 11% of their mean size (HSE06 by 0.31 eV and PBEsol by 0.29 eV), and by 1.1 at most, and had the right sign in 14 of the 14 of 0.2 eV or more. It missed 4 distances between lines of unlike elements by 0.34 eV on average, or 0.16% (HSE06 by 0.26 eV and PBEsol by 0.53 eV), and by 0.5 at most. That met our own marks. It had no case like this one, with such a species on this sort of substrate, so these values' errors may be larger. A transition metal's own line in a compound is less sure: r²SCAN missed 6 measured shifts of Ti, Cr, Fe and Co between gases by 0.45 eV on average, or 18% (HSE06 by 0.30 eV). The scale of Ir is set in a metallic crystal, and carries over to other materials less well. On such scales r²SCAN's binding energies of gases were off from measurements by -0.1 to +0.1 eV for Sn, -1.2 to -0.3 eV for Ti, -1.1 to -0.3 eV for Cr, +0.3 to +0.4 eV for Fe and +0.2 to +0.9 eV for Co (at most 0.3%), and no other element was tested. A distance between such a line and another element's has that error too, and shifts between like compounds should be surer. On the molecules by which we chose the PAW files, r²SCAN's shifts differed on average from those of all-electron PySCF, whose whole core relaxes, by 0.05 eV for C (1%; 10 molecules; 0.03 eV in the final-state part alone), 0.03 eV for O (2%; 8 molecules; 0.05 eV in the final-state part alone) and 0.18 eV for Si (7%; 6 molecules; 0.11 eV in the final-state part alone). No all-electron calculation has tested the frozen core of Ir. In tests on a few insulators and semiconductors, a line moved by 0.03 eV on average and 0.16 at most with the holes twice as far apart, at the same coverage (21 holes, in PBEsol); by 0.03 eV on average and 0.10 at most with a thicker slab (9 holes, in PBEsol); by 0.01 eV on average and 0.08 at most with a finer k-mesh (15 holes, in PBEsol); by 0.03 eV on average and 0.13 at most with a cutoff of 600 eV and exact projectors (9 holes, in r²SCAN). Between our thin slabs of one compound, the distance of the substrate's own lines from each other varies by up to about 0.4 eV (0.7 in SrTiO₃). No shift of a surface species from a free molecule was checked against measurements, and such a one also has the error of the face's vacuum level. The lines are for this coverage, and include the field of the species in the other cells. In three PBEsol tests outside metals, a quarter of the coverage moved a line by 0.14 to 0.37 eV, or 14 to 27% of the species' change to the vacuum level. A line also depends on its structure: bonds 0.02 Å shorter moved one molecule's Hf 4f by 0.22 eV.", "substrate": {"about": "Its own lines are of a hole on one atom near the clean slab's middle, which is only 4 Å under its outermost atoms, moved by their initial-state shifts to the mean of that element's atoms there.", "binding_energy_eV": {"Si 2p3/2": {"r²SCAN": 108.64, "HSE06": 108.69, "PBEsol": 108.4}, "O 1s": {"r²SCAN": 537.97, "HSE06": 537.95, "PBEsol": 537.94}}, "electronic_permittivity_in_the_slab's_middle_in_r²SCAN": 2.2, "change_of_the_vacuum_level_from_the_clean_face's_in_r²SCAN_eV": -0.47}, "lines": [{"line": "Ir 4f7/2", "atom": "Ir1", "which_is": "Ir in C8H12Ir, bonded to 4 C, and to 2 O of the surface", "atoms_like_it_with_itself": 1, "bond_lengths_ang": {"C": [2.06, 2.07, 2.07, 2.1], "surface O": [2.06, 2.24]}, "height_over_the_clean_face's_outermost_heavy_atom_ang": 1.1, "binding_energy_eV": {"r²SCAN": 66.78, "HSE06": 66.43, "PBEsol": 66.61}, "shifts": [{"from": "free Ir(EtCp)(cod)'s Ir bonded to 9 C", "eV": {"r²SCAN": 0.24, "HSE06": 0.23, "PBEsol": 0.17}, "initial-state_part_in_r²SCAN_eV": 0.48, "final-state_part_in_r²SCAN_eV": -0.24}], "in_r²SCAN": {"bader_charge_without_and_with_the_hole_e": [0.71, 0.71], "species'_gain_of_bader_electrons_with_the_hole": 0.2, "correction_for_the_hole's_images_already_included_eV": 2.27}}, {"line": "C 1s", "atom": "C2", "which_is": "C in C8H12Ir, bonded to H, 2 C and Ir", "atoms_like_it_with_itself": 4, "bond_lengths_ang": {"H": [1.09], "C": [1.42, 1.51], "Ir": [2.07]}, "height_over_the_clean_face's_outermost_heavy_atom_ang": 2.3, "binding_energy_eV": {"r²SCAN": 289.95, "HSE06": 290.03, "PBEsol": 290.04}, "shifts": [{"from": "free Ir(EtCp)(cod)'s C bonded to H, 2 C and Ir (the mean of 4 such atoms, at 289.32 eV in r²SCAN, which lie from 289.29 to 289.34)", "eV": {"r²SCAN": 0.63, "HSE06": 0.66, "PBEsol": 0.56}, "initial-state_part_in_r²SCAN_eV": 0.95, "final-state_part_in_r²SCAN_eV": -0.32}], "in_r²SCAN": {"bader_charge_without_and_with_the_hole_e": [-0.08, -1.1], "species'_gain_of_bader_electrons_with_the_hole": 0.14, "range_of_the_like_atoms'_initial-state_shifts_from_this_one_eV": [-0.06, 0.03], "correction_for_the_hole's_images_already_included_eV": 2.28}}, {"line": "C 1s", "atom": "C3", "which_is": "C in C8H12Ir, bonded to 2 H and 2 C", "atoms_like_it_with_itself": 4, "bond_lengths_ang": {"H": [1.09, 1.09], "C": [1.52, 1.54]}, "height_over_the_clean_face's_outermost_heavy_atom_ang": 2.7, "binding_energy_eV": {"r²SCAN": 290.19, "HSE06": 290.24, "PBEsol": 290.21}, "shifts": [{"from": "free Ir(EtCp)(cod)'s C bonded to 2 H and 2 C (the mean of 4 such atoms, at 289.82 eV in r²SCAN, which lie from 289.79 to 289.85)", "eV": {"r²SCAN": 0.37, "HSE06": 0.38, "PBEsol": 0.32}, "initial-state_part_in_r²SCAN_eV": 0.76, "final-state_part_in_r²SCAN_eV": -0.39}], "in_r²SCAN": {"bader_charge_without_and_with_the_hole_e": [0.04, -1.07], "species'_gain_of_bader_electrons_with_the_hole": 0.1, "range_of_the_like_atoms'_initial-state_shifts_from_this_one_eV": [-0.03, 0.09], "correction_for_the_hole's_images_already_included_eV": 2.32}}, {"line": "O 1s", "atom": "O4", "which_is": "surface O bonded to H and Si, and to Ir of the species", "atoms_like_it_with_itself": 1, "bond_lengths_ang": {"H": [0.96], "Si": [1.67], "species Ir": [2.24]}, "height_over_the_clean_face's_outermost_heavy_atom_ang": 0.0, "binding_energy_eV": {"r²SCAN": 539.43, "HSE06": 539.45, "PBEsol": 539.39}, "shifts": [{"from": "the substrate's own line", "eV": {"r²SCAN": 1.46, "HSE06": 1.5, "PBEsol": 1.45}, "initial-state_part_in_r²SCAN_eV": 1.43, "final-state_part_in_r²SCAN_eV": 0.03}], "in_r²SCAN": {"bader_charge_without_and_with_the_hole_e": [-1.38, -0.87], "correction_for_the_hole's_images_already_included_eV": 2.13}}, {"line": "O 1s", "atom": "O5", "which_is": "surface O bonded to Si, and to Ir of the species", "atoms_like_it_with_itself": 1, "bond_lengths_ang": {"Si": [1.59], "species Ir": [2.06]}, "hydrogen_bonds": ["accepted from O, 2.08 Å from the H"], "height_over_the_clean_face's_outermost_heavy_atom_ang": -0.5, "binding_energy_eV": {"r²SCAN": 535.88, "HSE06": 535.85, "PBEsol": 536.05}, "shifts": [{"from": "the substrate's own line", "eV": {"r²SCAN": -2.09, "HSE06": -2.11, "PBEsol": -1.9}, "initial-state_part_in_r²SCAN_eV": -1.19, "final-state_part_in_r²SCAN_eV": -0.9}], "in_r²SCAN": {"bader_charge_without_and_with_the_hole_e": [-1.45, -0.85], "correction_for_the_hole's_images_already_included_eV": 2.11}}], "agreement_of_the_functionals": {"shifts_whose_sign_they_agree_on": 5, "shifts_whose_sign_they_disagree_on": 0, "their_mean_span": "0.10 eV, or 10% of the shifts' mean size"}, "clean_face's_top_atoms'_binding_energies_in_r²SCAN_eV": ["O bonded to H and Si, 0.3 Å deep: 538.52", "O bonded to 2 Si, 1.3 Å deep: 538.13", "O bonded to 2 Si, 1.9 Å deep: 538.04", "O bonded to 2 Si, 2.9 Å deep: 537.98"], "structure": {"about": "In Å, with z along the outward normal. The atoms with lines are numbered, and the rest of the species and the slab's nearest atoms follow.", "cell_ang": [[12.857, 0.0, 0.0], [-2.052, 12.692, 0.0], [0.0, 0.0, 23.0]], "atoms": ["Ir1 0.00 0.00 0.00", "C2 1.23 -1.18 1.18", "C3 -0.97 -2.34 1.65", "O4 1.87 0.64 -1.05", "O5 -1.23 0.54 -1.56", "C 0.55 -2.49 1.53", "C 1.01 0.06 1.84", "C 0.07 0.20 3.03", "C -1.33 0.62 2.59", "C -1.67 0.12 1.20", "C -1.49 -1.22 0.75", "H -1.45 -3.28 1.36", "H -1.27 -2.14 2.68", "H 0.97 -2.92 2.45", "H 0.78 -3.19 0.72", "H 2.20 -1.33 0.70", "H 1.82 0.79 1.80", "H 0.48 0.94 3.73", "H 0.04 -0.75 3.58", "H -1.39 1.72 2.56", "H -2.09 0.30 3.31", "H -2.42 0.70 0.68", "H -2.13 -1.54 -0.07", "H 2.61 0.20 -0.60", "Si -1.53 -0.30 -2.88", "Si 2.21 1.29 -2.54", "H -1.54 2.56 -1.17", "O 0.88 2.11 -2.90", "O -1.04 0.64 -4.14", "O 2.46 -2.97 -1.35", "O 3.50 2.26 -2.41", "O 2.46 0.11 -3.61", "H 3.39 -2.95 -1.08", "O -0.72 -1.71 -2.96", "O -3.07 -0.75 -3.13", "O -1.80 3.50 -1.16", "Si -0.28 2.06 -4.04", "O -1.92 -4.05 -2.39", "O -1.29 3.27 -3.74"]}, "run_times": ["the ground state of a slab in VASP, in PBEsol and then r²SCAN and then HSE06, with its answer to a field (132 atoms): 1,360 s on 16 vCPUs (Intel Xeon).", "a core hole of a slab in VASP, in PBEsol and then r²SCAN and then HSE06, 5 runs (132 atoms): 687 to 1,255 s each on 16 vCPUs (AMD EPYC, Intel Xeon)."]}